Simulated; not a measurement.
{"formula": "Au6AlBi", "space_group": "P4/mmm", "property": "Mössbauer parameters", "of": {"nucleus": "197Au"}, "method": {"name": "r²SCAN", "program": "dft", "known_error": "Those of linear gold(I) were 11 to 38% too small, and those of square-planar gold(III) up to 1.9 mm/s off, most of all where the measured one is near zero."}, "notes": ["Spin–orbit coupling is left out, which can move the gradients at and beside Au and Bi. In our tests it moved some heavy elements' by next to nothing, and Bi's in Bi₂Se₃ by over half."], "structure": {"cell": {"a": 3.946, "c": 10.352}, "sites": [["Au", "2g", 0, 0, 0.3676], ["Au", "4i", 0, 0.5, 0.1658], ["Al", "1c", 0.5, 0.5, 0], ["Bi", "1d", 0.5, 0.5, 0.5]], "relaxed_in": "r²SCAN", "starting_structure": "a calculated one from the Alexandria database"}, "values": {"sites": {"Au1": {"isomer_shift_mm_per_s": null, "quadrupole_splitting_mm_per_s": -1.96, "Vzz_1e21_V_per_m2": -18.5, "asymmetry": 0, "Vzz_axis": "along c (towards a neighbouring Au)"}, "Au2": {"isomer_shift_mm_per_s": null, "quadrupole_splitting_mm_per_s": 1.76, "Vzz_1e21_V_per_m2": 16.4, "asymmetry": 0.29, "Vzz_axis": "along c"}}}, "ground_state": {"method": "r²SCAN", "program": "dft", "energy_above_hull_meV_per_atom": 47, "magnetic_order": "none"}, "notes_on_the_results": {"notes": ["The parameters are for atoms at rest. Velocities are for the γ ray of 77.3 keV. The splitting has the sign of eQVzz, for the ground level's tabulated quadrupole moment Q of +547 mb (Stone, IAEA, INDC(NDS)-0833, 2021). A site's number counts its element's sites in the structure's order.", "At Au1 the isomer shift comes out as +1.34 mm/s.", "At Au2 the isomer shift comes out as +2.24 mm/s.", "By Löwdin's projections in the DFT code, Au1's d orbitals hold 9.73 electrons, and dxy + dx²−y² − (dxz + dyz)/2 − dz² is +0.01, with z along the axis of Vzz; Au2's d orbitals hold 9.68 electrons, and dxy + dx²−y² − (dxz + dyz)/2 − dz² is −0.02, with z along the axis of Vzz. These counts move charge from anions to cations, so they compare only between sites with like neighbours, and to about 0.03 electron. A positive imbalance makes Vzz more positive, but uneven p orbitals, which aren't counted, often outweigh it.", "The isomer shift is against a source in Pt, from the density at the nucleus by a straight line that is fitted to the measured shifts of 12 sites. It misses those by nearly a fifth of their range, so the shift isn't given as a value."]}, "run_times": {"this_property": ["r²SCAN single point with electric field gradients (8 atoms, 2,420 k-points): 95 s on 4 vCPUs (Intel Xeon).", "r²SCAN single point with electric field gradients on a coarser k-mesh as a check (8 atoms, 1,152 k-points): 89 s on 4 vCPUs (Intel Xeon).", "r²SCAN single point (8 atoms, 588 k-points): 26 s on 4 vCPUs (AMD EPYC).", "Together these used 14 vCPU-minutes."]}}